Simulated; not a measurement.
{"property": "XPS core-level shifts at a defect", "host": "zinc-blende CdTe", "formula": "CdTe", "space_group": "F-43m", "defect": "a vacancy of Cd", "symbol": "v_Cd(-2)", "charge": -2, "series": ["Core-level shifts of the host's atoms around native defects in zinc-blende CdTe"], "method": "Every value is calculated by DFT, and not measured, in the plane-wave PAW program VASP 6.6.1. The cell has 216 sites, on a lattice from r²SCAN in our DFT code, with one mean-value k-point, a cutoff of 320 eV and the PAW files Cd and Te_GW. The start is the lowest state of this charge in an earlier search of many sites, shapes and spins, in r²SCAN and HSE06. Its relaxation is in the meta-GGA r²SCAN, as a closed shell. That state's bonds, charges and core levels are used to choose at most three atoms, within 5.5 Å of the defect. On that structure, r²SCAN, the screened hybrid HSE06 and the GGA PBEsol give each one's binding energy as the difference of two total energies (ΔSCF), without and with a whole core hole. Its electron leaves the cell, the valence electrons relax, and the atoms and the other core electrons are held. The hole has no spin, and there is no spin–orbit coupling. Such an energy holds a constant of the PAW file, so only its shift is given, from a reference in the same supercell. Our own code aligns each cell with the perfect one by its far atoms' core levels, and takes out the potential of a charged defect's images, as Kumagai and Oba's point charges (Phys. Rev. B 89, 195205) in the crystal's calculated static permittivity. Bader charges are from critic2, with the smooth valence density summed in the whole density's basins, so they can differ from all-electron ones. The warm-ups start from neutral atoms' density, which in a charged cell draws a harmless warning from VASP's mixer (BRMIX).", "definitions": "A positive shift is to a higher binding energy. It's that between two peaks of one sample, with one Fermi level, in the limit of few defects. A defect that moves the Fermi level also moves all the peaks together, which isn't counted. A charged defect's own potential is counted, with no screening by free carriers or by a nearby defect of the other sign. The initial-state part is from the Kohn–Sham core level in the ground state, and the screening part is the rest, which is negative where the electrons screen the hole better than at the reference. The final state is the one that an SCF with a closed shell reached, and there are no satellites, widths or intensities. Few atoms lie beside a dilute defect, so a shift doesn't show that its peak could be seen. A small v is a vacancy.", "lab_check": "This method missed its lab check, whose mark was a mean miss of 25%. On 36 shifts of a host's atom with one or two known bonds changed, r²SCAN's mean miss was 0.63 eV, or 56% of the measured shifts' mean size (59% in HSE06 and 52% in PBEsol). Of the 34 that were measured at 0.3 eV or more, it gave 33 the right sign and 1 almost no shift, but it gave the smaller shift of Si–H in silicon the wrong sign. All are lines of O, C, Si, Ge or As, so no metal's line was checked, and none was measured at a lone defect in a bulk crystal. They are of the same bond at a surface, at an interface or in a film, where its strain, screening and charge differ. Our shift was too large in 13 of the 14 where our defect was charged (mostly O–H), and too small in 15 of the 22 where it was neutral. On 6 shifts between two forms of a guest, mostly in heavily doped or implanted samples, r²SCAN's mean miss was 2.55 eV (89%), with every sign right. Most of that miss is from two shifts in SiO₂ between forms of opposite charge, which it made about 2.5 times too large.", "known_error": "In our tests in r²SCAN, a cell about twice as large moved 35 shifts at 16 charged defects by a mean 0.02 eV (1.5% of their mean size) and at most 0.08, and 12 shifts at 6 neutral ones by a mean 0.04 eV (6%) and at most 0.15, at a deep defect in silicon. A cutoff of 600 eV with harder PAW files for the light elements moved 20 shifts by a mean 0.01 eV (0.7%). Like atoms' core levels in the perfect cells differ by up to 0.04 eV, and mostly by under 0.01, so a shift of under 0.1 eV means little. Searching 61 defects again, with three times the random moves, found a lower state at 7 of their 183 stable charges (4%).", "lines": [{"line": "Te 3d", "atom": "Te3", "which": "the Te whose bonds the defect changes most, or one of several such, which is on or near a site of its own, 2.6 Å from the nearest part of the defect", "neighbours_in_r²SCAN": "3 Cd at 2.78 Å", "Bader_charge_in_r²SCAN_e": -0.52, "against": "the line of Te in the perfect crystal", "shift_eV": {"r²SCAN": -0.97, "HSE06": -1.0, "PBEsol": -0.88}, "agreement_between_methods": "The three methods agree on the sign. They span 0.12 eV, or 13% of their mean size.", "parts_in_r²SCAN_eV": {"initial_state": -0.97, "screening": 0.0}, "alignment_and_images_included_in_r²SCAN_eV": -0.39, "reference_sites_in_r²SCAN": [{"neighbours": "4 Cd at 2.84 Å", "Bader_charge_e": -0.6}]}, {"line": "Cd 3d", "atom": "Cd15", "which": "of the Cd at and around the defect, the one with the largest initial-state shift, which is on or near a site of its own, 4.5 Å from the nearest part of the defect", "neighbours_in_r²SCAN": "4 Te at 2.78 to 2.88 Å", "Bader_charge_in_r²SCAN_e": 0.58, "against": "the line of Cd in the perfect crystal", "shift_eV": {"r²SCAN": -0.61, "HSE06": -0.62, "PBEsol": -0.56}, "agreement_between_methods": "The three methods agree on the sign. They span 0.06 eV, or 10% of their mean size.", "parts_in_r²SCAN_eV": {"initial_state": -0.61, "screening": 0.0}, "alignment_and_images_included_in_r²SCAN_eV": -0.38, "reference_sites_in_r²SCAN": [{"neighbours": "4 Te at 2.84 Å", "Bader_charge_e": 0.6}]}], "structure_in_r²SCAN": {"shape": "A 4-fold site of Cd is empty.", "largest_force_eV_per_Å": 0.02, "triplet_above_the_closed_shell_at_this_structure_and_k_point_eV": 1.58, "nearest_and_most_shifted_atoms": {"columns": "atom, x, y and z (Å from the defect's middle), Bader charge (e), and initial-state shift (eV; Cd 3d and Te 3d) from its own site in the perfect crystal, or for one of the defect's own atoms from its reference", "rows": ["Te1 -1.475 1.475 -1.474 -0.52 -0.97", "Te2 1.479 -1.479 -1.482 -0.52 -0.97", "Te3 -1.482 -1.479 1.480 -0.52 -0.97", "Te4 1.479 1.482 1.479 -0.52 -0.97", "Cd5 -3.181 0.099 -3.181 +0.58 -0.61", "Cd6 -3.181 3.182 -0.098 +0.58 -0.61", "Cd7 -0.100 3.182 -3.182 +0.58 -0.61", "Cd8 3.183 -3.183 -0.101 +0.58 -0.61", "Cd9 3.183 0.102 3.184 +0.58 -0.61", "Cd10 -0.101 -3.183 3.184 +0.58 -0.61", "Cd11 3.184 -0.099 -3.185 +0.58 -0.61", "Cd12 3.184 3.186 0.100 +0.58 -0.61", "Cd13 -3.185 -3.185 0.100 +0.58 -0.61", "Cd14 0.100 -3.185 -3.185 +0.58 -0.61", "Cd15 -3.185 -0.100 3.185 +0.58 -0.61", "Cd16 0.100 3.185 3.185 +0.58 -0.61"]}, "primitive_cell_Å": ["3.2787 -3.2787 0.0000", "-3.2787 0.0000 -3.2787", "3.2787 3.2787 0.0000"], "supercell_matrix": [[-3, -6, -3], [-3, 0, 3], [-3, 0, -3]], "nearest_image_Å": 19.7}, "run_times": ["r²SCAN relaxation in VASP, with core levels and a triplet's single point (215 atoms): 3,223 s on 16 vCPUs (Intel Xeon).", "r²SCAN relaxation of the perfect cell in VASP, with core levels (216 atoms): 1,719 s on 16 vCPUs (AMD EPYC).", "r²SCAN single point in VASP, and its Bader charges in critic2, 2 runs (215 to 216 atoms): 1,843 to 2,111 s each on 16 vCPUs (AMD EPYC).", "r²SCAN single points without a core hole and with each, in VASP, from a semilocal warm-up, 3 runs (215 to 216 atoms): 1,744 to 4,147 s each on 16 vCPUs (AMD EPYC, Intel Xeon).", "HSE06 single point without a core hole, in VASP, from a semilocal warm-up, 2 runs (215 to 216 atoms): 3,921 to 5,432 s each on 16 vCPUs (AMD EPYC, Intel Xeon).", "HSE06 single point with a core hole, in VASP, from a semilocal warm-up, 4 runs (215 to 216 atoms): 4,794 to 8,454 s each on 16 vCPUs (AMD EPYC).", "PBEsol single points without a core hole and with each, in VASP, from a semilocal warm-up, 3 runs (215 to 216 atoms): 1,318 to 1,912 s each on 16 vCPUs (AMD EPYC, Intel Xeon).", "PBEsol single point without a core hole, in VASP, from a semilocal warm-up (216 atoms): 646 s on 16 vCPUs (Intel Xeon)."]}